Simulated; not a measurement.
{"formula": "Zn4(C2O4)(PO4)2·2H2O", "space_group": "P2_1/c", "property": "spin–orbit splittings at the band edges", "method": {"name": "r²SCAN with spin–orbit coupling", "program": "dft", "known_error": "In our tests on 11 semiconductors with no atom heavier than tellurium, r²SCAN's split-off energies were typically 5% under the measured ones (in Carrier and Wei, arXiv:cond-mat/0403409), while its gaps are usually too narrow, and its spin splittings have had only one test against measurement (Sakano et al., arXiv:1205.3005)."}, "notes": ["The bands, and so the gap, were made self-consistent with spin–orbit coupling, with no atom moved.", "The crystal has an inversion, which with time reversal keeps every level twofold, so no band's spins are split.", "Coordinates of k are in the reciprocal axes of the conventional cell.", "The remaining notes are on the crystal's structure and ground state.", "The gap in r²SCAN+rVV10 is typically 20 to 30% too narrow, by our tests."], "values": {"r²SCAN_gap_without_the_coupling_eV": 3.87, "r²SCAN_gap_with_the_coupling_eV": 3.87, "valence_top_at": "Γ", "conduction_bottom_at": "zone-boundary point k = (0.5, 0.5, −0.5)", "valence_spin_splitting_meV": 0, "valence_spin_splitting_coefficient_α_eV_Å": 0, "conduction_spin_splitting_meV": 0, "conduction_spin_splitting_coefficient_α_eV_Å": 0}, "structure": {"cell": {"a": 7.792, "b": 4.762, "c": 15.252, "beta": 114.76}, "sites": [["Zn", "4e", 0.0732, 0.0201, 0.368], ["Zn", "4e", 0.3944, 0.5259, 0.3047], ["H", "4e", 0.133, 0.7406, 0.526], ["H", "4e", 0.2883, 0.5243, 0.0396], ["C", "4e", 0.4337, 0.1252, 0.9931], ["P", "4e", 0.1911, 0.5255, 0.6945], ["O", "4e", 0.0366, 0.6398, 0.6003], ["O", "4e", 0.1573, 0.6597, 0.7789], ["O", "4e", 0.1887, 0.2026, 0.6951], ["O", "4e", 0.2068, 0.6668, 0.9946], ["O", "4e", 0.3371, 0.2043, 0.9077], ["O", "4e", 0.3865, 0.644, 0.71], ["O", "4e", 0.4331, 0.2333, 0.0679]], "relaxed_in": "r²SCAN+rVV10", "starting_structure": "a measured one from the Crystallography Open Database"}, "ground_state": {"method": "r²SCAN+rVV10", "program": "dft", "energy_above_hull_meV_per_atom": 24, "magnetic_order": "none"}, "notes_on_the_results": {"notes": ["Without the coupling, neither edge is a threefold level that lies clear of the other bands, so no split-off energy is given."]}, "run_times": {"this_property": ["r²SCAN single point, 2 runs (52 atoms): 7 s (24 k-points) and 20 s (80 k-points) on 16 vCPUs (AMD EPYC).", "r²SCAN single point with band energies, 3 runs (52 atoms, 24 k-points): from 15 s (bands at 21 k-points) to 33 s (bands at 97 k-points) on 16 vCPUs (AMD EPYC), summing to 69 s.", "r²SCAN+SOC single point with band energies (52 atoms, 24 k-points, with a search for the band edges over many further k-points): 80 s on 16 vCPUs (AMD EPYC).", "Together these used 47 vCPU-minutes."]}}